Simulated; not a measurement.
{"guest": "N", "face": "Rh(111)", "about": "N on the face and between the atoms under it. That bears on whether it gathers at the face of a growing film of Rh, or is buried in it. The face was cut from the crystal with a = 3.81 Å. In r²SCAN+rVV10 a thinner clean slab has a lower magnetic state, which isn't used.", "coverage": "6 N atoms in the cell, or 10.6 on each nm². One goes under the face while the others stay on their sites.", "method": "Plane-wave PAW DFT in VASP 6.6.1, with its usual datasets at 450 eV. rev-vdW-DF2 made the structures, from the proposals of the learned potential PET-MAD. RPBE, BEEF-vdW and r²SCAN+rVV10 are single points on those, with all lengths scaled to each one's own lattice. The face is an ideal one, in a small cell with no other defect, and energies are electronic unless they say otherwise. The slab is Rh54, 10.9 Å thick with its lowest 18 atoms held, in a cell of 0.56 nm² by 24.5 Å. Its k-mesh is 3×3 for structures and 4×4 shifted for energies, which are extrapolated from a Gaussian smearing of 0.2 eV, and have a dipole correction. The slab's runs have no spin, and each state was tested for a magnet from one start in rev-vdW-DF2. Against rev-vdW-DF2's, lengths are +1.2% in RPBE, +1.2% in BEEF-vdW, -0.3% in r²SCAN+rVV10. A depth is measured from the surface that a ball of radius 4 Å traces as it rolls over the film's nuclei. An atom is on the face where that is negative, shallow down to 2.15 Å, and deep from there to 4.3 Å.", "search": "PET-MAD relaxed 64 layers on the lone atom's sites, and DFT 3 of them. The layer is the lowest whose atoms all stay apart and on the face. The atom that goes under is PET-MAD's most weakly bound, among those whose removal moves no other by over 0.9 Å, if there are any. PET-MAD relaxed 282 starts of that atom, on the face and under it, and found 49 minima that leave the other atoms on their sites. DFT relaxed the lowest few of each zone. A zone's state is the lowest that ended there. Any structure in which whole planes of the film had slid was set aside, even if lower, since these values are for the unfaulted film. PET-MAD then tried 96 bands between near minima, and 48 pushes of the atom. A top is the highest saddle that DFT converged on the lowest route that was found between two states, and was followed down on both sides. A route may begin at any site on the face whose depth is less than −0.8 Å, since moves along the face are taken to be easier. A lower state or route may exist, and a hop this near the face needn't have the bulk's barrier. Last, as a test, each buried state with a film atom over 0.6 Å off its clean site was shaken at random, by about 0.08 Å an atom, and relaxed again. One such shake can miss an unstable state.", "known_errors": ["Our check against measurements, mostly quoted ones, had only lone atoms in pure metals, with no halogen and only two on a lattice site. It added the interstitials' zero-point energies. For the deepest H's energy against the enthalpy of solution in the bulk, in 14 cases (H), rev-vdW-DF2 was off by a mean 0.11 eV (24% of their mean size), and by 21% in the changes between them, which met our mark. The first figure is 42% in RPBE, 52% in BEEF-vdW and 23% in r²SCAN+rVV10. For the face's state against the deepest, beside the enthalpy of segregation, in 15 cases (C, S, Si and H), rev-vdW-DF2 was off by a mean 0.29 eV (23% of their mean size), and by 56% in the changes between them, which missed our mark. The first figure is 25% in RPBE, 25% in BEEF-vdW and 30% in r²SCAN+rVV10. Those on a lattice site were off by 0.70 eV (50%) and 0.75 eV (79%), against measurements that we had marked beforehand as weak.", "For the barriers against measured ones, most of which are of diffusion in the bulk and were set beside the inner hop's, in 15 cases (C, H, N and O), rev-vdW-DF2 was off by a mean 0.24 eV (18% of their mean size), and by 34% in the changes between them, which missed our mark. The first figure is 17% in RPBE, 19% in BEEF-vdW and 19% in r²SCAN+rVV10.", "In random samples, the differences between a case's states and tops moved by a mean 0.01 eV (1% of their mean size) and at most 0.10 eV, in 174 cases, with two more k-points each way in rev-vdW-DF2. Lone atoms' formation energies then moved by a mean 0.01 eV (1% of their mean size) and at most 0.14 eV, in 171 cases. The Bader charges' grid wasn't tested.", "Our DFT code, a second code with its own datasets, differed on the energies between states and tops by a mean 0.02 eV (1% of their mean size) and at most 0.14 eV, in 122 cases, and in r²SCAN+rVV10 by a mean 0.02 eV (1% of their mean size) and at most 0.15 eV, in 122 cases. It didn't repeat the formation energies.", "On lattice sites, a larger slab moved those differences in rev-vdW-DF2 by a mean 0.11 eV (13% of their mean size) and at most 0.53 eV, in 18 cases, and the formation energies by a mean 0.09 eV (5% of their mean size) and at most 0.59 eV, in 20 cases.", "Between the atoms, a larger slab moved those differences in rev-vdW-DF2 by a mean 0.08 eV (4% of their mean size) and at most 0.37 eV, in 9 cases, and the formation energies by a mean 0.05 eV (4% of their mean size) and at most 0.20 eV, in 9 cases.", "With three times the starts, on the same potential, 1 of 119 states and 1 of 15 tops were new or over 0.05 eV lower."], "states": {"on the face": {"mean_formation_energy_eV": {"from": "NH3 less 3/2 H2, in the gas", "rev-vdW-DF2": 1.06, "RPBE": 1.42, "BEEF-vdW": 1.26, "r²SCAN+rVV10": 1.19, "range": "0.36 eV, 29% of their mean size", "signs": "agree"}, "in_rev-vdW-DF2": {"depth_Å": -1.43, "height_over_the_clean_face's_outermost_atoms_Å": 1.32, "nearest_neighbours_Å": {"Rh": [1.89, 1.94, 1.94]}, "nearest_other_guest_Å": 2.69, "bader_charge_e": -0.56, "largest_move_of_a_film_atom_Å": 0.27, "strain_energy_of_the_film_without_its_guests_on_the_structures_mesh_eV": 1.03, "wavenumbers_cm-1": "456 507 549", "it_and_its_neighbours_Å": "N 0.00 0.00 1.32; Rh 1.37 0.79 0.27; Rh -1.32 0.79 0.13; Rh 0.03 -1.54 0.13; N -2.62 -3.06 1.24; N 1.35 -2.33 1.32; N -3.96 -0.73 1.24; N -1.35 2.33 1.32; N 2.77 1.60 1.24"}}, "shallow": {"energy_over_that_on_the_face_eV": {"rev-vdW-DF2": -0.07, "RPBE": -0.04, "BEEF-vdW": -0.1, "r²SCAN+rVV10": -0.18, "range": "0.14 eV, of values near zero", "signs": "agree"}, "in_rev-vdW-DF2": {"depth_Å": 1.68, "height_over_the_clean_face's_outermost_atoms_Å": -1.17, "nearest_neighbours_Å": {"Rh": [1.89, 1.9, 1.91, 1.93]}, "nearest_other_guest_Å": 3.17, "bader_charge_e": -0.72, "largest_move_of_a_film_atom_Å": 0.76, "strain_energy_of_the_film_without_its_guests_on_the_structures_mesh_eV": 2.48, "wavenumbers_cm-1": "562 578 666", "it_and_its_neighbours_Å": "N 0.00 0.00 -1.17; Rh -1.44 0.82 -2.09; Rh 1.43 0.81 -2.14; Rh -0.01 -1.64 -2.14; Rh 0.07 -0.05 0.76; N 1.59 0.86 1.47; N -2.83 1.64 1.33; N 0.09 3.13 1.32; N -1.41 -1.09 1.45; N 2.67 -1.65 1.23"}}, "deep": {"energy_over_that_on_the_face_eV": {"rev-vdW-DF2": 0.31, "RPBE": 0.32, "BEEF-vdW": 0.25, "r²SCAN+rVV10": 0.3, "range": "0.07 eV, 24% of their mean size", "signs": "agree"}, "in_rev-vdW-DF2": {"depth_Å": 3.35, "height_over_the_clean_face's_outermost_atoms_Å": -3.14, "nearest_neighbours_Å": {"Rh": [1.98, 1.99, 1.99, 2.02, 2.02, 2.06]}, "nearest_other_guest_Å": 4.83, "bader_charge_e": -0.82, "largest_move_of_a_film_atom_Å": 0.46, "strain_energy_of_the_film_without_its_guests_on_the_structures_mesh_eV": 1.88, "wavenumbers_cm-1": "438 476 499", "it_and_its_neighbours_Å": "N 0.00 0.00 -3.14; Rh 1.37 0.79 -1.95; Rh -0.04 -1.65 -2.03; Rh -1.45 0.79 -2.03; Rh -0.04 1.60 -4.37; Rh 1.36 -0.83 -4.37; Rh -1.44 -0.83 -4.36; N -4.03 0.79 1.33; N -0.22 1.65 1.40; N -1.33 -3.88 1.33; N 1.32 -1.01 1.40; N -2.82 -1.63 1.28"}}}, "barriers": {"rates": "By transition-state theory for one atom, at kT/h over the highest in free energy of the top and the two states, with no tunnelling or count of equivalent paths. Only that atom vibrates, harmonically and as in rev-vdW-DF2, with modes under 50 cm⁻¹ raised to that. At a top it has the two modes across its own motion.", "°C": [200, 300, 400], "from the face to the shallow state": {"route": "PET-MAD's route has 5 saddles, of which DFT tried the highest 4. DFT tried the tops of 2 routes.", "inward": {"barrier_eV": {"rev-vdW-DF2": 1.07, "RPBE": 1.07, "BEEF-vdW": 0.97, "r²SCAN+rVV10": 1.06, "range": "0.10 eV, 10% of their mean size"}, "rev-vdW-DF2_zero_point_change_to_the_top_eV": -0.01, "rev-vdW-DF2_prefactor_at_300_°C_per_s": "6.9e+12", "log10_rate_constant_per_s": {"rev-vdW-DF2": [1.5, 3.5, 4.9], "RPBE": [1.5, 3.5, 4.9], "BEEF-vdW": [2.6, 4.4, 5.7], "r²SCAN+rVV10": [1.7, 3.7, 5.0], "range": [1.1, 0.9, 0.8]}}, "outward": {"barrier_eV": {"rev-vdW-DF2": 1.14, "RPBE": 1.11, "BEEF-vdW": 1.07, "r²SCAN+rVV10": 1.24, "range": "0.17 eV, 15% of their mean size"}, "rev-vdW-DF2_zero_point_change_to_the_top_eV": -0.03, "rev-vdW-DF2_prefactor_at_300_°C_per_s": "8.9e+12", "log10_rate_constant_per_s": {"rev-vdW-DF2": [1.1, 3.2, 4.7], "RPBE": [1.4, 3.4, 4.9], "BEEF-vdW": [1.8, 3.8, 5.2], "r²SCAN+rVV10": [0.0, 2.3, 3.9], "range": [1.8, 1.5, 1.3]}}, "top_in_rev-vdW-DF2": {"depth_Å": 0.03, "height_over_the_clean_face's_outermost_atoms_Å": 0.28, "nearest_neighbours_Å": {"Rh": [1.86, 1.88, 1.93]}, "nearest_other_guest_Å": 2.51, "bader_charge_e": -0.71, "largest_move_of_a_film_atom_Å": 1.63, "strain_energy_of_the_film_without_its_guests_on_the_structures_mesh_eV": 3.58, "wavenumbers_cm-1": "547 751", "it_and_its_neighbours_Å": "N 0.00 0.00 0.28; Rh -1.21 1.40 0.13; Rh -0.37 -1.40 1.49; Rh 1.47 1.23 0.06; N -2.28 -2.46 1.31; N 1.45 -1.77 1.32; N -3.86 -0.25 1.22; N -1.22 2.85 1.34; N 2.77 2.02 1.17"}, "minima_on_its_two_sides_in_rev-vdW-DF2": {"outer": {"is": "with one of the film's atoms moved by over 1.5 Å", "depth_Å": -0.89, "eV_against_the_top_on_the_structures_mesh": -0.59}, "inner": {"is": "shallow", "depth_Å": 0.83, "eV_against_the_top_on_the_structures_mesh": -0.69}}}, "from the shallow state to the deep state": {"route": "PET-MAD's route has 3 saddles, of which DFT tried the highest 2. DFT tried the tops of 2 routes.", "inward": {"barrier_eV": {"rev-vdW-DF2": 1.54, "RPBE": 1.29, "BEEF-vdW": 1.31, "r²SCAN+rVV10": 1.57, "range": "0.28 eV, 20% of their mean size"}, "rev-vdW-DF2_zero_point_change_to_the_top_eV": -0.02, "rev-vdW-DF2_prefactor_at_300_°C_per_s": "8.2e+12", "log10_rate_constant_per_s": {"rev-vdW-DF2": [-3.3, -0.4, 1.6], "RPBE": [-0.6, 1.8, 3.5], "BEEF-vdW": [-0.8, 1.6, 3.3], "r²SCAN+rVV10": [-3.6, -0.6, 1.4], "range": [3.0, 2.4, 2.1]}}, "outward": {"barrier_eV": {"rev-vdW-DF2": 1.16, "RPBE": 0.93, "BEEF-vdW": 0.96, "r²SCAN+rVV10": 1.09, "range": "0.23 eV, 22% of their mean size"}, "rev-vdW-DF2_zero_point_change_to_the_top_eV": 0.0, "rev-vdW-DF2_prefactor_at_300_°C_per_s": "5.8e+12", "log10_rate_constant_per_s": {"rev-vdW-DF2": [0.4, 2.6, 4.1], "RPBE": [2.8, 4.6, 5.8], "BEEF-vdW": [2.5, 4.3, 5.6], "r²SCAN+rVV10": [1.2, 3.2, 4.6], "range": [2.4, 2.0, 1.7]}}, "top_in_rev-vdW-DF2": {"depth_Å": 2.55, "height_over_the_clean_face's_outermost_atoms_Å": -2.0, "nearest_neighbours_Å": {"Rh": [1.78, 1.85, 1.85]}, "nearest_other_guest_Å": 4.0, "bader_charge_e": -0.69, "largest_move_of_a_film_atom_Å": 0.95, "strain_energy_of_the_film_without_its_guests_on_the_structures_mesh_eV": 4.25, "wavenumbers_cm-1": "620 808", "it_and_its_neighbours_Å": "N 0.00 0.00 -2.00; Rh 1.43 0.82 -1.34; Rh -0.24 -1.82 -2.15; Rh -1.70 0.71 -2.15; N 3.99 0.71 1.44; N -0.59 1.62 1.60; N 2.61 3.10 1.44; N 1.10 -1.32 1.60; N -2.99 -1.73 1.19"}, "minima_on_its_two_sides_in_rev-vdW-DF2": {"outer": {"is": "shallow", "depth_Å": 1.64, "eV_against_the_top_on_the_structures_mesh": -1.49}, "inner": {"is": "deep", "depth_Å": 3.35, "eV_against_the_top_on_the_structures_mesh": -1.21}}}}, "doubts": ["Some of these results are doubtful; see the notes after them."], "notes_on_the_results": {"doubts": ["The state on the face isn't the lowest that was found. A structure with two guests bonded lies 2.04 eV lower, in rev-vdW-DF2 on the structures' mesh, and such structures weren't sought for themselves."]}, "run_times": ["rev-vdW-DF2 single points on a crystal at several volumes in VASP (1 atoms): 361 s on 16 vCPUs (AMD EPYC).", "RPBE single points on a crystal at several volumes in VASP (1 atoms): 28 s on 16 vCPUs (Intel Xeon).", "BEEF-vdW single points on a crystal at several volumes in VASP (1 atoms): 242 s on 16 vCPUs (Intel Xeon).", "r²SCAN+rVV10 single points on a crystal at several volumes in VASP (1 atoms): 82 s on 16 vCPUs (AMD EPYC).", "a search with the learned potential PET-MAD, 10 runs (54 to 60 atoms): 6 to 3,839 s each on 16 vCPUs (AMD EPYC, Intel Xeon).", "rev-vdW-DF2 relaxation of a slab in VASP, with the learned potential PET-MAD choosing the steps, 19 runs (54 to 60 atoms): 586 to 2,162 s each on 16 vCPUs (AMD EPYC, Intel Xeon).", "rev-vdW-DF2 single point on a slab in VASP, with Bader's charges by critic2, 11 runs (54 to 60 atoms): 657 to 1,185 s each on 16 vCPUs (AMD EPYC, Intel Xeon).", "RPBE, BEEF-vdW and r²SCAN+rVV10 single points on a slab in VASP, 6 runs (54 to 60 atoms): 2,144 to 4,645 s each on 16 vCPUs (AMD EPYC, Intel Xeon).", "rev-vdW-DF2 test for spin in VASP (54 atoms): 7,492 s on 16 vCPUs (AMD EPYC).", "rev-vdW-DF2 test for spin, force constants of a guest, and single point without it in VASP, 6 runs (60 atoms): 3,603 to 5,834 s each on 16 vCPUs (AMD EPYC).", "rev-vdW-DF2 search for a saddle in VASP, with the learned potential PET-MAD choosing the steps, 10 runs (60 atoms): 2,055 to 3,664 s each on 16 vCPUs (AMD EPYC, Intel Xeon).", "rev-vdW-DF2 relaxations from a saddle's two sides in VASP, with the learned potential PET-MAD choosing the steps, 3 runs (60 atoms): 3,067 to 6,048 s each on 16 vCPUs (AMD EPYC).", "rev-vdW-DF2 relaxation of a molecule, and its single points in four functionals, in VASP, 2 runs (2 to 4 atoms): 132 to 197 s each on 16 vCPUs (AMD EPYC, Intel Xeon)."]}